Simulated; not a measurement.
{"formula": "CaZnSbF", "space_group": "P4/nmm", "property": "lattice thermal conductivity", "of": {"temperature_K": 600}, "method": {"name": "the phonons' Boltzmann equation with three-phonon, four-phonon and isotope scattering, and wave-like tunnelling between branches, on forces from r²SCAN", "program": "The DFT code, phono3py 4.13 and FourPhonon 1.3, with our own scripts for the force constants", "known_error": "In our tests near 300 K, some in PBEsol, crystals that were too anharmonic for this method or had imaginary modes came out at 0.3 to 4 times the measured value."}, "notes": ["The crystal is taken as perfectly ordered, and any mixing of its elements on one kind of site, as in a solid solution, would usually lower the conductivity, and greatly if their masses differ widely.", "Wavevectors q are in the reciprocal axes of the conventional cell.", "The values leave out spin–orbit coupling.", "The remaining notes are on the crystal's structure and ground state.", "With spin–orbit coupling a gap in r²SCAN is usually too narrow, so it needn't be nearer the real one than the gap without."], "caution": "Some of these results are doubtful; see the notes after them.", "values": {"conductivity_W_per_m_K": null}, "structure": {"origin_choice": 2, "cell": {"a": 4.162, "c": 9.204}, "sites": [["Ca", "2c", 0.25, 0.25, 0.3717], ["Zn", "2a", 0.75, 0.25, 0], ["Sb", "2c", 0.25, 0.25, 0.812], ["F", "2b", 0.75, 0.25, 0.5]], "relaxed_in": "r²SCAN", "starting_structure": "a calculated one from the Alexandria database"}, "ground_state": {"method": "r²SCAN", "program": "dft", "energy_above_hull_meV_per_atom": 44, "magnetic_order": "none"}, "notes_on_the_results": {"notes": ["The conductivity isn't settled, since in displacements as large as thermal motion's at 600 K the cubic forces are 34.5% of the harmonic ones, and we trust force constants of the lattice at rest only up to 30%. The fitted force constants give no imaginary phonon.", "Its phonons' widths are on average 11.0% of their frequencies, where we trust this perturbation theory only up to 8%. The solution itself came to 1.01 W/(m K), as a mean over directions. That and the figures below may be far off, and count as no values. In our tests, crystals that were too anharmonic mostly came out at 0.4 to 0.9 times their measured conductivities, but CuI at 4 times. The force constants were fitted to the forces in 90 randomly displaced supercells, with Born charges found by perturbation theory with r²SCAN.", "By direction, the solution came to 1.17 W/(m K) in the plane of a and b, and 0.68 along c.", "The heat capacity is 2.05 MJ/(m³ K). In displacements as large as classical thermal motion's, the cubic forces are 35% of the harmonic ones. The strongest bonds set that figure, which says little of a loosely held atom. Over all the modes, most of which carry little heat, the phonons' widths are on average 11.0% of their frequencies. Four-phonon collisions make 25% of the scattering of those that carry the heat.", "Half of the heat is carried by phonons below 47 cm⁻¹, and nine tenths below 176, in a spectrum that reaches 386. Half is carried by free paths of over 2.9 nm, in modes that hold 2.4% of the heat capacity. Half is carried by phonons that are faster than 2.1 km/s, and half by those that live longer than 1.6 ps. These medians follow whichever modes still carry the heat, so more scattering can raise them.", "By frequency, in steps of 25 cm⁻¹ from zero, the shares of the heat are 15, 38, 20, 7, 5, 3, 2, 2, 2 and 2%, with 5% above 250. By branch, counted from the lowest at each wavevector, the first 6 carry 15, 17, 29, 10, 6 and 2%, and the other 18 together 21%.", "These are the 8 modes with the largest shares of the heat on this mesh of 1,183 wavevectors, each with its number of equivalent wavevectors, its frequency, speed and lifetime, and their joint share: branch 3 at q = (0, 0, 1/7), ×2, 19 cm⁻¹, 3.7 km/s, 52 ps, 6.2%; branch 3 at q = (1/13, 0, 0), ×4, 29 cm⁻¹, 4.5 km/s, 11 ps, 5.2%; branch 3 at q = (1/13, 0, 1/7), ×8, 33 cm⁻¹, 4.2 km/s, 5.6 ps, 3.6%; branch 2 at q = (1/13, 0, 1/7), ×8, 17 cm⁻¹, 2.1 km/s, 14 ps, 2.3%; branch 3 at q = (1/13, 1/13, 0), ×4, 33 cm⁻¹, 3.4 km/s, 7.6 ps, 1.7%; branch 2 at q = (1/13, 1/13, 1/7), ×8, 27 cm⁻¹, 2.6 km/s, 6.8 ps, 1.6%; branch 3 at q = (1/13, 1/13, 1/7), ×8, 37 cm⁻¹, 3.2 km/s, 4.0 ps, 1.4%; branch 2 at q = (2/13, 1/13, 1/7), ×16, 32 cm⁻¹, 2.8 km/s, 2.9 ps, 1.3%. The modes nearest Γ also stand for the longer waves that the mesh misses, so their shares, and those of the lowest frequencies, depend on the mesh. The four-phonon rates are sampled at random, so the lifetime and share of a mode that is scattered mostly that way can be far off.", "It would be 29% higher without four-phonon scattering, the same with one isotope of each element, and 2% lower by relaxation times, which treat every collision as resisting the flow. Tunnelling between modes gives 25% of it, or 0.25 W/(m K), which is left out of the shares of the heat above. Our own correction for the longest sound waves, which phono3py's mesh samples poorly, gives 7% of the conductivity. In grains of 100 nm, whose walls scatter every phonon, it is 0.91 W/(m K), or 90% as much. That includes 0.25 W/(m K) of tunnelling, which was calculated again with the walls' scattering added to the modes' widths. Of the heat in those grains, tunnelling aside, half is carried below 53 cm⁻¹ and nine tenths below 196, and the lowest three branches carry 56%. With tunnelling, the conductivity within such a grain is 1.10 W/(m K) along a, 1.10 along b and 0.54 along c. Tunnelling isn't calculated again for the mean values without four-phonon scattering and with one isotope of each element, but is held at 0.25 W/(m K).", "By the fitted force constants, the lowest optical mode at Γ is 48 cm⁻¹, moving the atoms mostly perpendicular to c, with 72% of its kinetic energy on Sb and 26% on Zn; and the lowest mode of the waves that double the cell, at Z, is 27 cm⁻¹, moving the atoms mostly perpendicular to c, with 50% of its kinetic energy on Sb, 27% on Ca, 12% on Zn and 10% on F. Under 40 cm⁻¹ the fit can be off by tens of cm⁻¹, and can hide a weak instability. A mode can be low because its atoms are heavy, so these shares needn't show which atom is held most loosely.", "At 600 K its phonons are strongly damped. Heat then also shifts their frequencies, which is left out, and can change the value by a third or more.", "A separate calculation of its harmonic spectrum, by frozen waves, found no imaginary mode at its own wavevectors.", "The remaining notes are on the crystal's structure and ground state.", "Without spin–orbit coupling, a narrow gap in r²SCAN of a compound of Sb, Te, Hg or Tl can be too wide as well as too narrow."]}, "run_times": {"this_property": ["Drawing of randomly displaced supercells: 1 s on 4 vCPUs (Intel Xeon).", "r²SCAN single point, 82 runs: from 10 s (24 atoms, 12 k-points) to 36 s (32 atoms, 12 k-points) on 4 vCPUs, summing to 34 min.", "r²SCAN single point, 12 runs: from 10 s (40 atoms, 12 k-points) to 22 s (40 atoms, 3×3×3 k-mesh) on 16 vCPUs, summing to 2.7 min.", "r²SCAN DFPT permittivity and Born charges with their ground state (8 atoms, 256 k-points, further k-points of its own for the field's response): 49 s on 16 vCPUs (AMD EPYC).", "phono3py and FourPhonon, phonon Boltzmann transport with three-phonon scattering and randomly sampled four-phonon processes, after a fit of force constants to given forces (8 atoms, 1,183 three-phonon q-points): 2.6 min on 16 vCPUs (Intel Xeon).", "Together these used 3.9 vCPU-hours."]}}